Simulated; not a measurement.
{"formula": "TiBr3", "space_group": "P6_3/mcm", "property": "orbital make-up of the electronic states", "method": {"name": "r²SCAN+U+rVV10 (U = 1.4 eV on Ti), with Löwdin's projections of the states", "program": "our DFT code", "known_error": "In our tests on eleven compounds of Cr to Ni, VASP's U, which acts on other orbitals than our DFT code's, gave the d states 1 to 9 points more of the valence edge, in one made the lowest empty state another band's, and moved the d states' centre up by up to 0.4 eV and the anion's p down by up to 0.6 in the five where those were compared, while another choice of orbitals often changes a share by 10 to 60% of itself."}, "notes": ["Our DFT code projects the states on free atoms' orbitals, made orthogonal by Löwdin's method, and our own script averages over energy, so counts and shares are approximate.", "A shell's centre is the mean energy of the middle 80% of its filled states, over all its element's atoms, and its marks are the means around their 10% and 90% points. Its count includes its share of the bonds, so a formally empty shell has one too.", "Energies are from the valence-band top, and states are counted down to −17 eV. A shell may have gaps between its marks, so its centre is a mean and needn't be a level. Weight in a distant band can pull a mark far out, and the centre too.", "The U lowers the filled states of the shell that it acts on and raises the empty ones, so these figures depend on its size.", "The shares of the highest filled and the lowest empty state are means over any states that are degenerate with them. Those within 0.3 eV can differ, since a flatter band nearby can outweigh that state.", "The rest of the states lies in shells that aren't named, such as most elements' outer s, or in no orbital, as between the atoms. Most metals' empty p shells aren't projected on, so their neighbours' counts and shares take in part of that weight.", "These states are calculated without spin–orbit coupling, which would split Br 4p.", "The remaining notes are on the crystal's structure and ground state.", "In our tests on five chlorides and bromides, the gap in r²SCAN with a U was up to 1.5 eV too narrow.", "r²SCAN+U+rVV10 can choose the wrong magnetic order, or give one to a crystal that really has none.", "A U can give moments to a compound with one d electron that really has none, as it does the metal SrVO₃, and VO₂, whose ions really pair."], "caution": "The crystal's structure or ground state is in some doubt; see the notes after the results.", "values": {"filled_shells": {"Ti 3d": {"electrons_per_atom": 2.5, "centre_eV": -2.38, "lower_mark_eV": null, "upper_mark_eV": -0.2}, "Br 4p": {"electrons_per_atom": 5.4, "centre_eV": -2.74, "lower_mark_eV": -4.2, "upper_mark_eV": -1.4}}, "shares_within_0.3_eV_of_the_valence_band_top_percent": {"Ti 3d": 69, "Br 4p": 30, "the rest": 1}, "shares_within_0.3_eV_of_the_conduction_band_bottom_percent": {"Ti 3d": 86, "Br 4p": 13, "the rest": 1}, "shares_of_the_highest_filled_state_percent": {"Ti 3d": 68, "Br 4p": 32}, "shares_of_the_lowest_empty_state_percent": {"Ti 3d": 87, "Br 4p": 11, "the rest": 2}}, "structure": {"cell": {"a": 6.584, "c": 6.174}, "sites": [["Ti", "2b", 0, 0, 0], ["Br", "6g", 0.315, 0, 0.25]], "relaxed_in": "r²SCAN+U+rVV10 (U = 1.4 eV on Ti)", "starting_structure": "a calculated one from the Materials Cloud three-dimensional crystals database, as copied in the data set Massive Atomic Diversity"}, "ground_state": {"method": "r²SCAN+U+rVV10", "program": "our DFT code", "energy_above_hull_meV_per_atom": 20, "magnetic_order": "antiferromagnetic"}, "notes_on_the_results": {"notes": ["Part of Ti 3d lies far down, among the s bands, which pull its lower mark down to −6.2 eV, so that isn't given as a value.", "The remaining notes are on the crystal's structure and ground state.", "The crystal lies 20 meV per atom above another structure of this formula, a measured one (COD 1535702) in space group P-1.", "The electrons with a U may settle in several states, and this is the lowest that a search found in this cell."]}, "run_times": {"this_property": ["Our DFT code, r²SCAN+U+rVV10 single point with density of states (16 atoms, 48 k-points, 405-point k-mesh for the density of states, spin-polarised): 36 s on 16 vCPUs (AMD EPYC)."]}}